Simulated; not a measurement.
{"formula": "Ca5Ga3", "space_group": "I4/mcm", "property": "surface energy and work function", "of": {"face": "(1 1 0)", "terminations": ["half a plane of Ga, with 2 Ca at 0.78 Å beneath it as cut", "half a plane of Ga, with Ca4Ga2 at 1.22 Å beneath it as cut"]}, "method": {"name": "r²SCAN on a slab", "program": "dft", "known_error": "In our r²SCAN tests on four faces of Fe and Ni, work functions were 0.25 to 1.0 eV too low, and Fe's mean surface energy matched measurement; other magnets' are untested."}, "notes": ["The slab was started in the crystal's magnetic order, and no other was tried at the face.", "The surface stress is rough: in our test on one face of a metal, it went from 0.8 to 1.9 N/m with the mesh and the thickness.", "The cut leaves half of one plane on each side, and a face that ends in a whole plane can have very different values.", "The cut breaks 16.8 Ca–Ga (3.17 to 3.31 Å), 7.2 Ca–Ca (3.61 to 4.00 Å) and 0.6 Ga–Ga (2.44 Å) bonds per nm², for the two new faces together.", "The slab's two sides differ, so its energy and stress are their means, and any pair of numbers is in the order of the terminations.", "The slab is bare and stoichiometric. A learned potential (PET-OMat) chose its cut and starting positions, from which r²SCAN relaxed it, with its middle held. A reconstruction may have been missed, and no other thickness was tried."], "caution": "Some of these results are doubtful; see the notes after them.", "values": {"mean_surface_energy_J_per_m2": 0.81, "work_function_eV": [2.93, 3.36], "mean_tensile_surface_stress_averaged_over_directions_N_per_m": -0.1, "outer_atoms_move_out_from_slab_middle_A": [{"Ga": -1.94}, {"Ga": -0.04}]}, "structure": {"cell": {"a": 7.914, "c": 14.886}, "sites": [["Ca", "4c", 0, 0, 0], ["Ca", "16l", 0.1789, 0.6789, 0.1436], ["Ga", "4a", 0, 0, 0.25], ["Ga", "8h", 0.391, 0.891, 0]], "relaxed_in": "r²SCAN", "starting_structure": "a calculated one from the Materials Project", "slab": {"atoms": 64, "thickness_A": 11.2, "surface_cell": {"a": 9.31, "b": 18.36, "gamma": 103.0}}}, "ground_state": {"method": "r²SCAN", "program": "dft", "energy_above_hull_meV_per_atom": 6, "magnetic_order": "ferromagnetic", "kind_of_order_is_decided_in_this_method": false}, "notes_on_the_results": {"notes": ["Relaxing forms new Ga–Ga bonds of 2.72 Å in place of severed ones.", "It moves Ga atoms by up to 1.9 Å, so the values are of a face that has rearranged, and may no longer end as it was cut.", "Another cut of this face gives 0.8 J/m², as the mean of its two sides.", "Another cut of this face gives 0.87 J/m².", "The remaining notes are on the crystal's structure and ground state.", "The magnetic order is undecided, since the lowest states are too close to rank with confidence. DFT often gives a metal weak moments that the real one lacks, so this one's may not be real."]}, "run_times": {"this_property": ["The learned potential PET-OMat, first guess at the structure, which DFT may not use (16 atoms): 9 s on 4 vCPUs (Intel Xeon).", "The learned potential PET-OMat, screening and relaxations of candidate slabs, 3 runs (at most 96 atoms): from 58 s (1 face) to 4.8 min (14 faces) on 16 vCPUs, summing to 7.1 min.", "r²SCAN relaxation in a fixed cell, 8 runs (spin-polarised, cell with vacuum): from 76 s (32 atoms, 25 k-points, 5 steps) to 12 min (64 atoms, 12 k-points, 5 steps) on 16 vCPUs (AMD EPYC), summing to 50 min.", "r²SCAN single point, 13 runs (spin-polarised): from 73 s (16 atoms, 432 k-points) to 15 min (64 atoms, 24 k-points, cell with vacuum) on 16 vCPUs (AMD EPYC), summing to 75 min.", "Together these used 35 vCPU-hours.", "These runs were for 8 cuts of its faces together."]}}